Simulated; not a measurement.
{"formula": "K2UWO6", "space_group": "I4/mmm", "property": "refractive index and optical absorption", "method": {"name": "r²SCAN+U by independent particles, moved to HSE06's gap, without excitons, local fields, phonons or spin–orbit coupling", "program": "dft", "known_error": "We have no test on magnets, and in our tests on 54 other crystals with direct gaps over 1.2 eV, it missed the refractive index measured below the gap by 3% on average."}, "notes": ["In a magnet one shift for all transitions is crude, and those within an ion's own shell, which colour many such crystals, are missing. With uranium, spin–orbit coupling could lower the edge by anything from almost nothing to about 1.2 eV, and no value from this spectrum is corrected for that. If p, d or f levels of uranium and W form a band edge, spin–orbit coupling mixes them, which can brighten a weak or forbidden transition, though not one that parity forbids, and can shrink the spread between polarisations. r²SCAN+U misplaces the f levels of uranium, so the transitions from or to them are unreliable.", "Spin–orbit coupling, which is left out, splits a partly filled f shell, and may change the gap and this spectrum markedly.", "The onsets share the error of HSE06's gap. We have no test on such magnets, and in our tests on four magnetic dioxides of actinides HSE06 missed the measured gap by 0.3 eV on average.", "The remaining notes are on the crystal's structure and ground state.", "The ground state's moments on uranium are the spins alone, without the orbital moments that spin–orbit coupling brings. The real moments on uranium, and their order, may be quite different, or they may vanish.", "An order of f orbitals can distort a crystal far more here than it really does.", "The gap in r²SCAN+U may be too narrow, but a U on Mo or W can also open a gap in a crystal that is really a metal.", "The magnetic orders were compared without spin–orbit coupling, which is strong on W, and can change which is lowest.", "r²SCAN+U can choose the wrong magnetic order, or give one to a crystal that really has none."], "caution": "Some of these results are doubtful; see the notes after them.", "values": {"refractive_index_at_long_wavelengths": 2.3, "electronic_permittivity": 5.28, "refractive_index_at_589_nm": 2.58, "refractive_index_at_589_nm_by_polarisation": {"across c": 2.75, "along c": 2.32}, "birefringence_at_long_wavelengths": 0.149, "birefringence_at_589_nm": 0.554, "abbe_number": null, "onset_of_direct_absorption_at_1_per_μm_eV": 1.44, "onset_above_band_gap_eV": 0.17, "onset_of_direct_absorption_at_10_per_μm_eV": 2.03, "direct_absorption_at_589_nm_per_μm": 14, "efficiency_of_an_ideal_solar_cell_0.5_μm_thick_by_direct_absorption_percent": 26.6}, "structure": {"cell": {"a": 5.852, "c": 8.306}, "sites": [["K", "4d", 0, 0.5, 0.25], ["U", "2a", 0, 0, 0], ["W", "2b", 0, 0, 0.5], ["O", "4e", 0, 0, 0.2717], ["O", "8h", 0.2554, 0.2554, 0]], "relaxed_in": "r²SCAN+U (U = 1 eV on uranium and 3 eV on W)", "starting_structure": "a calculated one from the Alexandria database"}, "ground_state": {"method": "r²SCAN+U", "program": "dft", "energy_above_hull_meV_per_atom": 42, "magnetic_order": "antiferromagnetic"}, "notes_on_the_results": {"notes": ["Every transition is moved down by 0.10 eV, which makes the least direct gap 1.31 eV, as in HSE06. The band gap in HSE06 is 1.27 eV, and without phonons nothing is absorbed between the two.", "The transition across r²SCAN+U's least direct gap is weak: its Kane energy 2|p|²/m is 0.04 eV, as a mean over polarisations (0.06 across c and 0.00 along c). The first transition at that point whose mean Kane energy is 1 eV or more lies 2.80 eV higher.", "Some polarisation reaches 1 per μm at 1.35 eV, and at 3.42 eV all of them do, a spread of 2.07 eV. By axis, it is first reached at 1.40 eV across c and 3.42 eV along c.", "Up to 8 eV, the mean ε₂, smoothed by 0.1 eV, has peaks of 3.0 at 2.1 eV and 6.4 at 4.8 eV.", "Light of 589 nm lies above the direct gap, so the index there is the real part of a complex one, which we haven't tested and which can change fast with the wavelength. The mean index doesn't rise from 656 nm to 486, where it is 2.67 and 2.16, so it has no Abbe number.", "Sunlight (AM1.5G) offers 36.7 mA/cm² above the band gap of 1.27 eV, of which a film 500 nm thick on a mirror, with no reflection at its front, absorbs 29.8. With only the radiative loss of a perfect absorber with that gap, a film's efficiency would be 26.6%.", "The order of its spins splits polarisations that the given structure makes alike, so the spread of the onsets is unsure, and the birefringence may owe something to that order.", "HSE06 can hold up moments and open a false gap in a compound of a 4d or 5d metal that is really a metal, as many ruthenates and molybdates are."]}, "run_times": {"this_property": ["HSE06 single point with band energies, 2 runs (20 atoms, 32 k-points, bands at 2 k-points, spin-polarised): 3.8 to 4.3 min each on 16 vCPUs.", "PBEsol+U single point, 2 runs (20 atoms, 8 k-points, spin-polarised): 14 s to 1.7 min each on 4 vCPUs (Intel Xeon).", "PBEsol+U search for the lowest filling of the orbitals (20 atoms, 8 k-points, spin-polarised, light settings): 94 s on 4 vCPUs (Intel Xeon).", "r²SCAN+U single point with independent-particle optics, 2 runs (20 atoms, 216 k-points, spin-polarised): 62 s (1 k-point for the optics, 61 empty bands) and 15 min (95 empty bands, k·p interpolation between the k-points) on 16 vCPUs.", "Together these used 6.7 vCPU-hours."]}}